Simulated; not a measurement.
{"formula": "V2Cr8Fe", "space_group": "C2/m", "property": "electric field gradients and quadrupole couplings", "method": {"name": "r²SCAN", "program": "dft", "known_error": "In our tests on 74 crystals, none a known magnet or with a U, 83 quadrupole couplings lay typically 10% from the measured ones, but small ones can be far off, and in four salts with nearly degenerate d orbitals Fe's Mössbauer splittings were mostly 1.6 to 3 times too large."}, "notes": ["The gradients are for atoms at rest. Vzz is the tensor's principal value of largest size. A coupling is the size of eQVzz/h, for the isotope's tabulated quadrupole moment Q (Stone, IAEA, INDC(NDS)-0833, 2021). A site's number counts its element's sites in the structure's order.", "The gradients are those of the magnetic state, whose order, uneven filling of the orbitals or slight distortion can give a site a gradient or an asymmetry that the structure's symmetry forbids. Where it makes a site's atoms differ, the largest is given. An NQR line leaves out the hyperfine field of that order, which would split it.", "The remaining notes are on the crystal's structure and ground state.", "r²SCAN puts the magnetic metals Cr, Fe and Co too low in energy beside many of their compounds, so one that has been made can seem unstable, most of all where that element is among its competing phases.", "r²SCAN can give a metal moments that are too large, or that the real one lacks, and can choose the wrong order."], "caution": "Some of these results are doubtful; see the notes after them.", "values": {"sites": {"V": {"Vzz_1e21_V_per_m2": -1.02, "asymmetry": 0.76, "Vzz_axis": "along b", "isotope": "51V", "quadrupole_coupling_size_MHz": 1.28, "highest_NQR_line_MHz": 0.258}, "Cr1": {"Vzz_1e21_V_per_m2": 1.35, "asymmetry": 0.91, "isotope": "53Cr", "quadrupole_coupling_size_MHz": 4.89, "highest_NQR_line_MHz": 2.76}, "Cr2": {"Vzz_1e21_V_per_m2": 1.16, "asymmetry": 0.36, "isotope": "53Cr", "quadrupole_coupling_size_MHz": 4.2, "highest_NQR_line_MHz": 2.14}, "Cr3": {"Vzz_1e21_V_per_m2": -0.61, "asymmetry": 0.95, "isotope": "53Cr", "quadrupole_coupling_size_MHz": 2.22, "highest_NQR_line_MHz": 1.27}, "Cr4": {"Vzz_1e21_V_per_m2": -0.63, "asymmetry": 0.71, "isotope": "53Cr", "quadrupole_coupling_size_MHz": 2.27, "highest_NQR_line_MHz": 1.23}, "Fe": {"Vzz_1e21_V_per_m2": 1.35, "asymmetry": 0.24}}}, "structure": {"cell": {"a": 14.998, "b": 2.954, "c": 6.618, "beta": 105.76}, "sites": [["V", "4i", 0.2734, 0, 0.3624], ["Cr", "4i", 0.0902, 0, 0.4512], ["Cr", "4i", 0.1806, 0, 0.9068], ["Cr", "4i", 0.3629, 0, 0.8212], ["Cr", "4i", 0.4561, 0, 0.2747], ["Fe", "2a", 0, 0, 0]], "relaxed_in": "r²SCAN", "starting_structure": "a calculated one from the Alexandria database"}, "ground_state": {"method": "r²SCAN", "program": "dft", "energy_above_hull_meV_per_atom": 97, "magnetic_order": "antiferromagnetic"}, "notes_on_the_results": {"notes": ["By Löwdin's projections, V's d orbitals hold 3.97 electrons, and dxy + dx²−y² − (dxz + dyz)/2 − dz² is +0.01, with z along the axis of Vzz. These counts move charge from anions to cations, so they compare only between sites with like neighbours, and to about 0.03 electron. A positive imbalance makes Vzz more positive, but uneven p orbitals, which aren't counted, often outweigh it.", "At Cr1, Cr2, Cr3, Cr4 and Fe, a coarser mesh of k-points may change the gradient by up to a quarter, or by 0.04 × 10²¹ V/m² where it is small.", "Where the asymmetry is near 1, Vzz's sign and axis say little."]}, "run_times": {"this_property": ["r²SCAN single point with electric field gradients, 2 runs (22 atoms, spin-polarised): 74 s (336 k-points) and 2.8 min (720 k-points) on 16 vCPUs (AMD EPYC).", "r²SCAN single point (22 atoms, 336 k-points, spin-polarised): 77 s on 16 vCPUs (AMD EPYC).", "Together these used 85 vCPU-minutes."]}}